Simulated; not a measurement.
{"formula": "Mg3BiSb", "space_group": "P-1", "property": "spin–orbit splittings at the band edges", "method": {"name": "r²SCAN with spin–orbit coupling", "program": "dft", "known_error": "In our tests on 11 semiconductors with no atom heavier than tellurium, r²SCAN's split-off energies were typically 5% under the measured ones (in Carrier and Wei, arXiv:cond-mat/0403409), while its gaps are usually too narrow, and its spin splittings have had only one test against measurement (Sakano et al., arXiv:1205.3005)."}, "notes": ["The bands, and so the gap, were made self-consistent with spin–orbit coupling, with no atom moved.", "The crystal has an inversion, which with time reversal keeps every level twofold, so no band's spins are split.", "Coordinates of k are in the reciprocal axes of the conventional cell.", "The remaining notes are on the crystal's structure and ground state.", "The ground state's two gaps alone don't show whether spin–orbit coupling has inverted the bands.", "Without spin–orbit coupling, the gap in r²SCAN+rVV10 of a compound of Pb, Bi or Po can be far wider than the real one, as it is in PbTe and Bi₂Te₃.", "With spin–orbit coupling a gap in r²SCAN+rVV10 is usually too narrow, unless the bands are inverted, so it needn't be nearer the real one than the gap without."], "caution": "The crystal's structure or ground state is in some doubt; see the notes after the results.", "structure": {"cell": {"a": 4.665, "b": 8.217, "c": 8.301, "alpha": 98.52, "beta": 90, "gamma": 106.22}, "sites": [["Mg", "2i", 0.0633, 0.1175, 0.2058], ["Mg", "2i", 0.1855, 0.3672, 0.5774], ["Mg", "2i", 0.3106, 0.6279, 0.9344], ["Bi", "2i", 0.1276, 0.2456, 0.8872], ["Sb", "2i", 0.3662, 0.7381, 0.6186]], "relaxed_in": "r²SCAN+rVV10", "starting_structure": "a calculated one from the Alexandria database"}, "values": {"r²SCAN_gap_without_the_coupling_eV": 1.16, "r²SCAN_gap_with_the_coupling_eV": 0.87, "valence_top_at": "Γ", "conduction_bottom_at": "zone-boundary point k = (0, 0.5, 0)", "valence_spin_splitting_meV": 0, "valence_spin_splitting_coefficient_α_eV_Å": 0, "conduction_spin_splitting_meV": 0, "conduction_spin_splitting_coefficient_α_eV_Å": 0}, "ground_state": {"method": "r²SCAN+rVV10", "program": "dft", "energy_above_hull_meV_per_atom": 20, "magnetic_order": "none"}, "notes_on_the_results": {"notes": ["Without the coupling, neither edge is a threefold level that lies clear of the other bands, so no split-off energy is given.", "The remaining notes are on the crystal's structure and ground state.", "Another structure of this formula, one from the Materials Project in space group P3m1, lies 14 meV per atom below the crystal."]}, "run_times": {"this_property": ["r²SCAN single point (10 atoms, 36 k-points): 10 s on 4 vCPUs (AMD EPYC).", "r²SCAN single point (10 atoms, 128 k-points): 8 s on 16 vCPUs (AMD EPYC).", "r²SCAN single point with band energies (10 atoms, 36 k-points, bands at 100 k-points): 10 s on 16 vCPUs (AMD EPYC).", "r²SCAN single point with band energies (10 atoms, 36 k-points, bands at 28 k-points): 15 s on 4 vCPUs (AMD EPYC).", "r²SCAN+SOC single point with band energies (10 atoms, 36 k-points, with a search for the band edges over many further k-points): 16 s on 16 vCPUs (AMD EPYC).", "Together these used 11 vCPU-minutes."]}}